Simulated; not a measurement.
{"formula": "KBi3O4Cl2", "space_group": "Cmcm", "property": "relaxed structure and formation energy", "method": {"name": "r²SCAN", "program": "dft", "known_error": "On oxides and halides in our tests, it missed measured formation enthalpies by 0.07 eV per atom and volumes by 1% on average. Its competing phases and elements may have used any of our builds. Put on one zero, their energies agreed within 0.13 meV per atom in nine of ten, but about one magnetic run in fifty ended in another state."}, "notes": ["A learned potential took the relaxation's first steps, and DFT finished it. No distortion of lower symmetry was looked for, except any that an order of spins or orbitals brings, so the crystal may be unstable against one.", "The values with spin–orbit coupling rest on a further run, with no atom moved. All the others leave it out. In our tests on four compounds of Pb, formation energies lay 0.12 eV per atom below measured enthalpies on average without the coupling, and 0.03 below with it.", "The hull is built from a list of measured and predicted phases of these elements, in the same method. Most of those were relaxed by a learned potential and then loosely by DFT, which in a few left the potential's cell as it was.", "Without spin–orbit coupling, which lowers free atoms of Tl, Pb, Bi and Po, the cohesive energy is too high.", "A label such as Bi1 counts that element's sites, in the structure's order.", "The formation energy is relative to bcc K, rhombohedral Bi, O₂ molecules and Cl₂ molecules.", "Our list of phases has no other structure of this formula, so none was compared.", "With spin–orbit coupling a gap in r²SCAN is usually too narrow, so it needn't be nearer the real one than the gap without."], "values": {"formation_energy_eV_per_atom": -1.541, "energy_above_hull_meV_per_atom": 0, "cohesive_energy_eV_per_atom": 3.71, "band_gap_eV": 3.07, "gap_is_direct": false, "least_direct_gap_eV": 3.1, "density_g_per_cm3": 6.74, "volume_Å3_per_atom": 19.72, "magnetic_order": "none", "formation_energy_with_spin_orbit_eV_per_atom": -1.411, "band_gap_with_spin_orbit_eV": 2.81, "least_direct_gap_with_spin_orbit_eV": 2.83, "dimensions_of_bonding": 3, "is_polar": false, "nearest_neighbours_Å": {"Bi–O": 2.21, "K–O": 2.7, "K–Cl": 3.16}, "neighbours": {"K": "4 O at 2.70 Å and 4 Cl (2 at 3.16 and 2 at 3.26 Å) [KO₄Cl₄ square antiprism]", "Bi1": "4 O at 2.23 Å and 4 Cl (2 at 3.37 and 2 at 3.46 Å)", "Bi2": "4 O (2 at 2.21 and 2 at 2.24 Å) and 1 Cl at 3.30 Å [2 more Cl at 3.48 Å]", "O": "3 Bi (1 at 2.21, 1 at 2.23 and 1 at 2.24 Å) and 1 K at 2.70 Å", "Cl1": "2 K at 3.16 Å (180° apart)", "Cl2": "2 K at 3.26 Å and 4 Bi (2 at 3.30 and 2 at 3.37 Å)"}, "shortest_distances_of_other_pairs_Å": {"Bi–Bi": 3.57, "K–Bi": 3.58}, "lowest_mixture_of_other_formulas": [{"formula": "Bi24O31Cl10", "space_group": "P2/c", "share_of_atoms": 0.65, "formation_energy_eV_per_atom": -1.369, "structure_is_from": "the Materials Project"}, {"formula": "KCl", "space_group": "Fm-3m", "share_of_atoms": 0.18, "formation_energy_eV_per_atom": -2.238, "structure_is_from": "the Materials Project"}, {"formula": "KBi6O9Cl", "space_group": "Ia-3d", "share_of_atoms": 0.17, "formation_energy_eV_per_atom": -1.41, "structure_is_from": "the Materials Project"}], "energy_above_that_mixture_meV_per_atom": -9}, "structure": {"cell": {"a": 5.581, "b": 12.748, "c": 11.09}, "sites": [["K", "4c", 0, 0.1185, 0.25], ["Bi", "4c", 0, 0.838, 0.25], ["Bi", "8f", 0, 0.3373, 0.0061], ["O", "16h", 0.2354, 0.2455, 0.6191], ["Cl", "4a", 0, 0, 0], ["Cl", "4c", 0, 0.4861, 0.25]], "relaxed_in": "r²SCAN", "before_relaxation": {"source": "a guess, made by putting other elements into another crystal's structure, and relaxing or resizing it with learned potentials", "space_group": "Cmcm", "cell": {"a": 5.587, "b": 12.796, "c": 11.11}, "sites": [["K", "4c", 0, 0.1176, 0.25], ["Bi", "4c", 0, 0.8373, 0.25], ["Bi", "8f", 0, 0.337, 0.0061], ["O", "16h", 0.2358, 0.2459, 0.6192], ["Cl", "4a", 0, 0, 0], ["Cl", "4c", 0, 0.4857, 0.25]]}}, "notes_on_the_results": {"notes": ["Through its 4 O and 4 Cl, Bi1 shares edges with 6 Bi, and corners with 4 Bi. Through its 4 O and 1 Cl, Bi2 shares edges with 5 Bi, and a corner with 1 Bi (Bi–Cl–Bi 110°). That count leaves out K.", "The relaxed crystal is itself among the listed phases, one built by analogy with a form of LiBi₃O₄Cl₂.", "No moments survive from a start with parallel spins.", "The band gap is indirect, from a point near k = (0.2, 0, 0) to Γ. At their nearest, the two edges' k-points lie 0.23 Å⁻¹ apart. The least direct gap lies at Γ. Here k is in the reciprocal axes of the conventional cell.", "Without spin–orbit coupling, a wide gap in r²SCAN of an oxide of Bi is typically within about 10% of the measured edge of absorption."]}, "run_times": {"relaxation_and_ground_state": ["The learned potential PET-MAD, first guess at the structure, which DFT may not use (20 atoms): 11 s on 4 vCPUs (AMD EPYC).", "r²SCAN single point, 3 runs (20 atoms): from 12 s (16 k-points) to 39 s (24 k-points, spin-polarised) on 4 vCPUs (Intel Xeon), summing to 77 s.", "r²SCAN relaxation (20 atoms, 24 k-points, 6 steps): 27 s on 4 vCPUs (Intel Xeon).", "r²SCAN single point with band energies (20 atoms, 24 k-points, bands at 50 k-points): 28 s on 16 vCPUs (Intel Xeon).", "r²SCAN single point with band energies (20 atoms, 24 k-points, bands at 11 k-points): 22 s on 4 vCPUs (Intel Xeon).", "r²SCAN+SOC single point with band energies, 2 runs (20 atoms, 16 k-points): 21 s (bands at 11 k-points) and 28 s (with a search for the band edges over many further k-points) on 16 vCPUs (Intel Xeon).", "Together these used 30 vCPU-minutes."]}}